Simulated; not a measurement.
{"formula": "Sr2DyNbO6", "space_group": "P2_1/c", "property": "Bader charges", "method": {"name": "r²SCAN, with Bader's analysis of the density", "program": "our DFT code", "known_error": "In our tests on ten compounds of lanthanides with 4f in the core, our DFT code's charge on the lanthanide was 0.03 to 0.08 e higher than VASP's, and no other element's differed by more."}, "notes": ["A Bader charge is not an oxidation state: in a salt it's usually smaller, and in an alloy it also counts how the atoms share the space.", "Our own script averages the atoms' charges, and gives any maximum of the density on a bond between two like atoms of a non-metal or metalloid to those atoms.", "The remaining notes are on the crystal's structure and ground state.", "Dy is calculated as trivalent, with its 4f electrons held in the core, so their moment and levels are left out. Its PAW file is pslibrary's, regenerated with an added f projector that was set by agreement with VASP.", "The gap in r²SCAN is usually too narrow, but the 4f levels that are left out, above all Pr's and Tb's, can really lie inside a wide gap, and make the real one narrower still."], "values": {"mean_charges_e": {"Sr": 1.62, "Dy": 2.16, "Nb": 2.87, "O": -1.38}, "mean_basin_volumes_Å3": {"Sr": 16.5, "Dy": 13.1, "Nb": 8.8, "O": 14.3}}, "structure": {"cell": {"a": 5.806, "b": 5.887, "c": 10.067, "beta": 125.01}, "sites": [["Sr", "4e", 0.2583, 0.0375, 0.7496], ["Dy", "2a", 0, 0, 0], ["Nb", "2d", 0.5, 0, 0.5], ["O", "4e", 0.1837, 0.0243, 0.2654], ["O", "4e", 0.2676, 0.6968, 0.0416], ["O", "4e", 0.351, 0.2253, 0.0453]], "relaxed_in": "r²SCAN", "starting_structure": "a calculated one from the Open Quantum Materials Database"}, "ground_state": {"method": "r²SCAN", "program": "our DFT code", "energy_above_hull_meV_per_atom": 0, "magnetic_order_without_4f_moments": "none"}, "run_times": {"this_property": ["Our DFT code, r²SCAN single point with Bader charges (20 atoms, 150 k-points): 14 s on 16 vCPUs (AMD EPYC)."]}}